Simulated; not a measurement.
{"series": "CH3OH* + O* → CH3O* + OH* on Mo(110)", "what_changes": "the layer that covers the face", "about": "These values are gathered from the members' own records, and the series may have further members that aren't given here. A pair of members is compared in the methods that have both. The methods disagree on it if two put it in opposite orders, each by more than any stated margin, and it's otherwise too close to tell if one is within that margin. Signs are counted likewise. A percentage is null where the mean size is within the margin. Agreement between methods doesn't show that they're right.", "quantities": [{"quantity": "the top above the reactants, in eV", "methods_and_checks": ["Plane-wave PAW DFT. rev-vdW-DF2 made the structures and vibrations, from starts that learned potentials proposed, and r²SCAN+rVV10, optB88-vdW and RPBE are single points on those structures. optB88-vdW is close kin to rev-vdW-DF2, so their agreement shows little. RPBE has no dispersion, so it binds large fragments too weakly, to the slab and to each other. A star marks what is adsorbed. Energies are electronic, with no zero-point energy unless they say so. PET-MAD ran with D3 dispersion. A covered cell keeps its whole layer, and no barrier to getting through that is counted. Against 15 barriers of small molecules on Ru, Rh, Ir and NiAl, derived from measurements (three are those of functionals that match molecular beams, one of them RPBE), the mean absolute error was 0.41 eV (46% of the mean size) in rev-vdW-DF2, 0.50 (55%) in r²SCAN+rVV10, 0.35 (39%) in optB88-vdW and 0.16 (18%) in RPBE. On average rev-vdW-DF2 put the 7 from the gas 0.56 eV (77%) too low, the 5 splittings on the surface 0.29 eV (31%) too low and the 3 recombinations 0.28 eV (22%) too high. In rev-vdW-DF2, 29 differences between them of over 0.2 eV (0.87 on average) were 58% off, and 86% had the right sign. So rev-vdW-DF2 missed our pass mark (0.2 eV and 25%, with differences under 50% off and 85% right in sign). RPBE met it. Trends between faces are barely tested. No measured case had a halogen, a precursor or a large ligand, or was on Mo or a silicide. That check is of clean faces. Among spectators only two values were checked, water's binding among O on Ru and CO's barrier to burning among O on Rh (with 0.44 of a layer, against the measured 0.5), and the mean absolute error was 0.18 eV (20% of the mean size) in rev-vdW-DF2, 0.33 (37%) in r²SCAN+rVV10, 0.18 (21%) in optB88-vdW and 0.27 (30%) in RPBE. These are too few for a pass."], "members": [{"member": "none", "rev-vdW-DF2": 0.17, "r²SCAN+rVV10": 0.15, "optB88-vdW": 0.19, "RPBE": 0.4}, {"member": "O*, 7 in the cell, or 6.2 a nm²", "rev-vdW-DF2": 0.4, "r²SCAN+rVV10": 0.41, "optB88-vdW": 0.43, "RPBE": 0.44}, {"member": "O*, 12 in the cell, or 10.7 a nm²", "note": "Its own record lists doubts. ", "r²SCAN+rVV10": 0.66, "RPBE": 0.91}]}]}